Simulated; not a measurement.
{"formula": "Sr3Ti2O7", "space_group": "I4/mmm", "property": "the gap in a hybrid whose exact exchange follows the crystal's screening at every distance", "method": {"name": "a range-separated dielectric-dependent hybrid, starting from the crystal as relaxed in r²SCAN", "program": "dft", "run_in": "DD-RSH-CAM with spin–orbit coupling", "in_general": "DD-RSH-CAM (Chen et al., 2018, Phys. Rev. Materials 2, 073803) has full exact exchange at short range, and at long range a share 1/ε∞, by r²SCAN. Elements beyond Ni bring spin–orbit coupling, except beside some lanthanides. Zero-point motion is omitted. On 37 semiconductors without O or Cu, at measured cells, its mean error was 0.16 eV, and plain HSE06's 0.22. Many oxides' gaps are 0.5 to 1 eV too wide. The DFT code gives the permittivity, the screening and the levels. Our own scripts fit the range, and find the band edges, taking levels between the k-mesh's points from a like hybrid of shorter range.", "caveats": ["Where a band edge is made of d levels whose shell isn't full, DD-RSH-CAM's gap can be far too wide: by 1 to 3 eV in the monoxides from MnO to NiO (Liu et al., 2020, J. Phys.: Condens. Matter 32, 015502). In our tests it is 0.7 eV too wide in TiO₂, whose shell is empty, and in LiCoO₂, whose cobalt has no moment, it is 6.5 eV where HSE06 gives 4.2."]}, "notes": ["The DFT code calculated the crystal as relaxed in r²SCAN, with no atom moved, and made its orbitals self-consistent in the dielectric-dependent hybrid DD-RSH-CAM. Here its share of exact exchange falls from 100% at short range to 20.4% at long range, and the rest is PBE's. The share is half way down when two electrons are 0.34 Å apart.", "Where a band edge is made of d levels whose shell isn't full, DD-RSH-CAM's gap can be far too wide: by 1 to 3 eV in the monoxides from MnO to NiO (Liu et al., 2020, J. Phys.: Condens. Matter 32, 015502). In our tests it is 0.7 eV too wide in TiO₂, whose shell is empty, and in LiCoO₂, whose cobalt has no moment, it is 6.5 eV where HSE06 gives 4.2."], "structure": {"cell": {"a": 3.902, "c": 20.343}, "sites": [["Sr", "2a", 0, 0, 0], ["Sr", "4e", 0, 0, 0.1843], ["Ti", "4e", 0, 0, 0.4024], ["O", "2b", 0, 0, 0.5], ["O", "4e", 0, 0, 0.3064], ["O", "8g", 0, 0.5, 0.0961]], "relaxed_in": "r²SCAN", "starting_structure": "a measured one from the Crystallography Open Database"}, "values": {"band_gap_by_DD-RSH-CAM_in_eV": 4.62, "excess_of_the_least_direct_gap_over_the_band_gap_by_DD-RSH-CAM_in_eV": 0.32, "electronic_permittivity_by_r²SCAN": 4.9, "inverse_range_of_the_screening_in_Å⁻¹": 1.41}, "notes_on_the_results": {"notes": ["The share at long range is the inverse of the electronic permittivity, which by perturbation theory in r²SCAN is 4.90, the mean of the principal values 4.77, 4.97 and 4.97.", "The inverse range, μ = 1.41 Å⁻¹, is fitted to the screening, as calculated at 624 wavevectors in the random-phase approximation on r²SCAN's bands.", "Band gap in DD-RSH-CAM, with spin–orbit coupling: 4.62 eV, indirect, from the zone-boundary point k = (0.5, 0.5, 0) to Γ. The least direct gap is 4.94 eV, at Γ. Without the coupling the band gap is the same. Here k is in the reciprocal axes of the conventional cell."]}, "run_times": {"this_calculation": ["r²SCAN DFPT permittivity and Born charges with their ground state (12 atoms, 100 k-points, further k-points of its own for the field's response): 11 s on 16 vCPUs (AMD EPYC).", "RPA@r²SCAN dielectric matrix at one q-point with its ground state (12 atoms, 9 k-points, 646 empty bands, 150 eV screening cutoff): 6 s on 16 vCPUs (AMD EPYC).", "DD-RSH-CAM single point (12 atoms, 64 k-points): 10 min on 16 vCPUs (Intel Xeon).", "DD-RSH-CAM's screened stand-in single point with band energies (12 atoms, 64 k-points, bands at 4 k-points): 22 min on 16 vCPUs (Intel Xeon).", "r²SCAN+SOC single point with band energies (12 atoms, 49 k-points, with a search for the band edges over many further k-points): 9 s on 16 vCPUs (AMD EPYC).", "DD-RSH-CAM+SOC single point (12 atoms, 64 k-points): 82 min on 16 vCPUs (Intel Xeon).", "Together these used 31 vCPU-hours."]}}